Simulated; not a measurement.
{"formula": "NbMnAu2", "space_group": "P4/mmm", "property": "Mössbauer parameters", "of": {"nucleus": "197Au"}, "method": {"name": "r²SCAN", "program": "dft", "known_error": "Those of linear gold(I) were 11 to 38% too small, and those of square-planar gold(III) up to 1.9 mm/s off, most of all where the measured one is near zero. These runs use the DFT code's usual PAW data, as the ground state did."}, "notes": ["The hyperfine field rests on the calculated magnetic order, leaves out its orbital and dipolar parts, which can be as large, and isn't given as a value. It has hardly been tested at this nucleus, and may be several times off.", "Spin–orbit coupling is left out, which can move the gradients at and beside Au. In our tests it moved some heavy elements' by next to nothing, and Bi's in Bi₂Se₃ by over half.", "The gradients are those of the magnetic state, whose order, uneven filling of the orbitals or slight distortion can give a site a gradient or an asymmetry that the structure's symmetry forbids.", "The line was fitted to shifts from −1.47 to +2.45 mm/s, so one outside that range may be further off.", "The remaining notes are on the crystal's structure and ground state.", "r²SCAN can give a metal moments that are too large, or that the real one lacks, and can choose the wrong order."], "structure": {"cell": {"a": 2.894, "c": 8.035}, "sites": [["Nb", "1a", 0, 0, 0], ["Mn", "1b", 0, 0, 0.5], ["Au", "2h", 0.5, 0.5, 0.2599]], "relaxed_in": "r²SCAN", "starting_structure": "a calculated one from the Alexandria database"}, "values": {"sites": {"Au": {"isomer_shift_mm_per_s": null, "quadrupole_splitting_mm_per_s": -0.96, "Vzz_1e21_V_per_m2": -9.05, "asymmetry": 0, "Vzz_axis": "along c", "contact_hyperfine_field_T": null}}}, "ground_state": {"method": "r²SCAN", "program": "dft", "energy_above_hull_meV_per_atom": 67, "magnetic_order": "antiferromagnetic"}, "notes_on_the_results": {"notes": ["The parameters are for atoms at rest. Velocities are for the γ ray of 77.3 keV. The splitting has the sign of eQVzz, for the ground level's tabulated quadrupole moment Q of +547 mb (Stone, IAEA, INDC(NDS)-0833, 2021).", "At Au the isomer shift comes out as +3.43 mm/s.", "At Au the calculation gives a contact hyperfine field of zero.", "By Löwdin's projections in the DFT code, Au's d orbitals hold 9.62 electrons, and dxy + dx²−y² − (dxz + dyz)/2 − dz² is +0.02, with z along the axis of Vzz. These counts move charge from anions to cations, so they compare only between sites with like neighbours, and to about 0.03 electron. A positive imbalance makes Vzz more positive, but uneven p orbitals, which aren't counted, often outweigh it.", "The isomer shift is against a source in Pt, from the density at the nucleus by a straight line that is fitted to the measured shifts of 12 sites. It misses those by nearly a fifth of their range, so the shift isn't given as a value."]}, "run_times": {"this_property": ["r²SCAN single point with electric field gradients (8 atoms, 3,087 k-points, spin-polarised): 52 s on 16 vCPUs (Intel Xeon).", "r²SCAN single point with electric field gradients on a coarser k-mesh as a check (8 atoms, 1,600 k-points, spin-polarised): 3.8 min on 4 vCPUs (Intel Xeon).", "r²SCAN single point (8 atoms, 800 k-points, spin-polarised): 82 s on 4 vCPUs (Intel Xeon).", "Together these used 35 vCPU-minutes."]}}